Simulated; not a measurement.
{"formula": "KAmHfZrO6", "space_group": "Cm", "property": "Bader charges", "method": {"name": "r²SCAN, with Bader's analysis of the density", "program": "our DFT code", "known_error": "In our tests on over 100 crystals, our DFT code's and VASP's mean charges of an element differed by 0.01 e in the median, and by about 0.3 e at most, in perchlorates, where our DFT code's match a calculation with all the electrons."}, "notes": ["A Bader charge is not an oxidation state: in a salt it's usually smaller, and in an alloy it also counts how the atoms share the space.", "Our own script averages the atoms' charges, and gives any maximum of the density on a bond between two like atoms of a non-metal or metalloid to those atoms.", "The values leave out spin–orbit coupling.", "The remaining notes are on the crystal's structure and ground state.", "Nearly all the compounds of Am from which the hull is built are copies of like elements' compounds, so a missing competing phase is likelier than usual.", "A partly filled 5f shell has several states in r²SCAN, and a calculation can end in one that is up to 0.1 eV per atom above the lowest, with another gap and another ranking of the magnetic orders. An order of the 5f electrons can distort a crystal far more here than it really does: in our tests it strained a cubic one by 3.5%. In our tests against measurement, r²SCAN bound trivalent americium too weakly, by about 0.8 eV for each Am atom, and tetravalent by 0.4. So it can make americium divalent where it really isn't.", "The ground state's moments on americium are the spins alone, without the orbital moments that spin–orbit coupling brings. In trivalent americium, the usual kind, the orbital moment cancels the spin, so americium may really have no moment.", "r²SCAN puts the filled 5f levels of americium too high and the empty ones too low, so the real gap may be much wider than r²SCAN's, as it was by 1.5 to 2 eV in our tests of three dioxides.", "The ground state's two gaps alone don't show whether spin–orbit coupling has inverted the bands.", "With spin–orbit coupling a gap in r²SCAN is usually too narrow, unless the bands are inverted, so it needn't be nearer the real one than the gap without.", "r²SCAN can choose the wrong magnetic order, or give one to a crystal that really has none."], "values": {"mean_charges_e": {"K": 0.83, "Am": 2.06, "Hf": 2.69, "Zr": 2.64, "O": -1.37}, "mean_basin_volumes_Å3": {"K": 16.5, "Am": 19.3, "Hf": 9.9, "Zr": 10.1, "O": 14.2}}, "structure": {"cell": {"a": 10.13, "b": 5.814, "c": 5.851, "beta": 125.19}, "sites": [["K", "2a", 0, 0, 0], ["Am", "2a", 0.4491, 0, 0.4261], ["Hf", "2a", 0.7539, 0, 0.2586], ["Zr", "2a", 0.2516, 0, 0.7474], ["O", "2a", 0.0128, 0, 0.4764], ["O", "2a", 0.5162, 0, 0.1061], ["O", "4b", 0.2519, 0.2422, 0.0164], ["O", "4b", 0.3046, 0.2338, 0.5406]], "relaxed_in": "r²SCAN", "starting_structure": "a guess, made by putting other elements into another crystal's structure, with its cell estimated from like compounds, by learned potentials and a fit to DFT's volumes"}, "ground_state": {"method": "r²SCAN", "program": "our DFT code", "energy_above_hull_meV_per_atom": 67, "magnetic_order": "ferromagnetic"}, "notes_on_the_results": {"notes": ["The remaining notes are on the crystal's structure and ground state.", "The crystal's relaxation began in space group F-43m with 10 atoms in the primitive cell, and didn't keep that symmetry."]}, "run_times": {"this_property": ["Our DFT code, r²SCAN single point with Bader charges (10 atoms, 8×8×8 k-mesh, spin-polarised): 87 s on 16 vCPUs (Intel Xeon)."]}}